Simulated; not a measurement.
{"formula": "Tl2Ac2Ti3O10", "space_group": "I4/mmm", "property": "spin–orbit splittings at the band edges", "method": {"name": "r²SCAN with spin–orbit coupling", "program": "dft", "known_error": "In our tests on 11 semiconductors with no atom heavier than tellurium, r²SCAN's split-off energies were typically 5% under the measured ones (in Carrier and Wei, arXiv:cond-mat/0403409), while its gaps are usually too narrow, and its spin splittings have had only one test against measurement (Sakano et al., arXiv:1205.3005)."}, "notes": ["The bands, and so the gap, were made self-consistent with spin–orbit coupling, with no atom moved.", "The crystal has an inversion, which with time reversal keeps every level twofold, so no band's spins are split.", "Coordinates of k are in the reciprocal axes of the conventional cell.", "The remaining notes are on the crystal's structure and ground state.", "The gap in r²SCAN+rVV10 is typically 20 to 30% too narrow, by our tests."], "structure": {"cell": {"a": 3.897, "c": 31.26}, "sites": [["Tl", "4e", 0, 0, 0.2906], ["Ac", "4e", 0, 0, 0.4308], ["Ti", "2a", 0, 0, 0], ["Ti", "4e", 0, 0, 0.1373], ["O", "4c", 0, 0.5, 0], ["O", "4e", 0, 0, 0.0617], ["O", "4e", 0, 0, 0.193], ["O", "8g", 0, 0.5, 0.1247]], "relaxed_in": "r²SCAN+rVV10", "starting_structure": "a guess, made by putting other elements into another crystal's structure, and relaxing or resizing it with learned potentials"}, "values": {"r²SCAN_gap_without_the_coupling_eV": 1.8, "r²SCAN_gap_with_the_coupling_eV": 1.78, "valence_top_at": "near k = (0.45, 0, 0)", "conduction_bottom_at": "near k = (0, 0, 0.46)", "valence_spin_splitting_meV": 0, "valence_spin_splitting_coefficient_α_eV_Å": 0, "conduction_spin_splitting_meV": 0, "conduction_spin_splitting_coefficient_α_eV_Å": 0}, "ground_state": {"method": "r²SCAN+rVV10", "program": "dft", "energy_above_hull_meV_per_atom": 0, "magnetic_order": "none"}, "notes_on_the_results": {"notes": ["Without the coupling, neither edge is a threefold level that lies clear of the other bands, so no split-off energy is given."]}, "run_times": {"this_property": ["r²SCAN single point, 2 runs (17 atoms): 15 s (49 k-points) and 28 s (200 k-points) on 4 vCPUs (Intel Xeon).", "r²SCAN single point with band energies, 4 runs (17 atoms, 49 k-points): from 14 s (bands at 18 k-points) to 32 s (bands at 44 k-points) on 4 vCPUs, summing to 76 s.", "r²SCAN+SOC single point with band energies (17 atoms, 49 k-points, with a search for the band edges over many further k-points): 2.5 min on 16 vCPUs (AMD EPYC).", "Together these used 47 vCPU-minutes."]}}